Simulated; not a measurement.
{"formula": "LaPtSn", "space_group": "Pnma", "property": "plasma frequency and Fermi velocity", "method": {"name": "r²SCAN", "program": "The DFT code and BoltzTraP2 26.3.1", "known_error": "In our tests on 28 metals, its plasma frequencies missed the measured ones by 13% in the median and were mostly too high, most of all in the magnets Fe and FeSn, at 1.7 and 2.6 times the measured."}, "notes": ["BoltzTraP2 interpolated the bands from 858 irreducible k-points. The sums over the Fermi surface are at 300 K, without spin–orbit coupling. The plasma frequency is Drude's, unscreened. All electrons are taken to have one mean free path λ, which isn't calculated. Correlations that make electrons heavier are left out.", "The remaining notes are on the crystal's structure and ground state.", "A real form can lie above another if it is made at high pressure or temperature. DFT can also misrank two forms, as r²SCAN puts rutile above anatase, and hcp Co above bcc."], "values": {"plasma_frequency_eV": 2.94, "rms_fermi_velocity_1e5_m_per_s": 3.4, "resistivity_times_mean_free_path_1e-16_ohm_m2": 21.1, "lowest_plasma_frequency_eV": 2.41, "highest_plasma_frequency_eV": 3.68, "resistivity_times_mean_free_path_along_best_axis_1e-16_ohm_m2": 13.2, "resistivity_times_mean_free_path_along_worst_axis_1e-16_ohm_m2": 30.1}, "structure": {"cell": {"a": 7.624, "b": 4.694, "c": 8.106}, "sites": [["La", "4c", 0.0154, 0.25, 0.1954], ["Pt", "4c", 0.2921, 0.25, 0.9092], ["Sn", "4c", 0.1749, 0.25, 0.5835]], "relaxed_in": "r²SCAN", "starting_structure": "a calculated one from the Materials Project"}, "ground_state": {"method": "r²SCAN", "program": "dft", "energy_above_hull_meV_per_atom": 14, "magnetic_order": "none"}, "notes_on_the_results": {"notes": ["The plasma frequency is 3.68 eV along b, 2.57 along c and 2.41 along a, with a root mean square of 2.94.", "The resistivity times λ is 13.2 × 10⁻¹⁶ Ω m² along b, 29.9 along a and 30.1 along c, with a harmonic mean of 21.1.", "The remaining notes are on the crystal's structure and ground state.", "The crystal lies 14 meV per atom above another structure of this formula, one from the Materials Project in space group P-62m."]}, "run_times": {"this_property": ["r²SCAN single point with band energies, 7 runs (12 atoms, 160 k-points): from 13 s (bands at 60 k-points) to 38 s (bands at 858 k-points) on 16 vCPUs, summing to 2.8 min.", "BoltzTraP2, band interpolation and Boltzmann transport, 4 runs (12 atoms, 6 bands): from 3 s (60 irreducible k-points) to 6 s (858 irreducible k-points) on 4 vCPUs (AMD EPYC), summing to 17 s.", "Together these used 46 vCPU-minutes."]}}